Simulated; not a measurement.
{"formula": "Sb(SeO3)F", "space_group": "P2_1/m", "property": "spin–orbit splittings at the band edges", "method": {"name": "r²SCAN with spin–orbit coupling", "program": "dft", "known_error": "In our tests on 11 semiconductors with no atom heavier than tellurium, r²SCAN's split-off energies were typically 5% under the measured ones (in Carrier and Wei, arXiv:cond-mat/0403409), while its gaps are usually too narrow, and its spin splittings have had only one test against measurement (Sakano et al., arXiv:1205.3005)."}, "notes": ["The bands, and so the gap, were made self-consistent with spin–orbit coupling, with no atom moved.", "The crystal has an inversion, which with time reversal keeps every level twofold, so no band's spins are split.", "Coordinates of k are in the reciprocal axes of the conventional cell.", "The remaining notes are on the crystal's structure and ground state.", "The gap in r²SCAN+rVV10 is typically 20 to 30% too narrow, by our tests."], "values": {"r²SCAN_gap_without_the_coupling_eV": 3.99, "r²SCAN_gap_with_the_coupling_eV": 3.95, "valence_top_at": "near k = (0.5, 0.42, 0)", "conduction_bottom_at": "near k = (0, 0.35, 0.5)", "valence_spin_splitting_meV": 0, "valence_spin_splitting_coefficient_α_eV_Å": 0, "conduction_spin_splitting_meV": 0, "conduction_spin_splitting_coefficient_α_eV_Å": 0}, "structure": {"cell": {"a": 4.439, "b": 6.844, "c": 6.535, "beta": 100.81}, "sites": [["Sb", "2e", 0.152, 0.25, 0.3465], ["Se", "2e", 0.8163, 0.25, 0.8412], ["O", "2e", 0.1451, 0.25, 0.0339], ["O", "4f", 0.0944, 0.5665, 0.3112], ["F", "2e", 0.7015, 0.25, 0.2707]], "relaxed_in": "r²SCAN+rVV10", "starting_structure": "a calculated one, made by putting other elements into a structure from the Materials Project or the Crystallography Open Database and relaxing it with the learned potential PET-OMat"}, "ground_state": {"method": "r²SCAN+rVV10", "program": "dft", "energy_above_hull_meV_per_atom": 45, "magnetic_order": "none"}, "notes_on_the_results": {"notes": ["Without the coupling, neither edge is a threefold level that lies clear of the other bands, so no split-off energy is given."]}, "run_times": {"this_property": ["r²SCAN single point, 2 runs (12 atoms): 8 s (48 k-points) and 15 s (216 k-points) on 4 vCPUs (AMD EPYC).", "r²SCAN single point with band energies (12 atoms, 48 k-points, bands at 125 k-points): 10 s on 16 vCPUs (AMD EPYC).", "r²SCAN single point with band energies, 2 runs (12 atoms, 48 k-points): 8 s (bands at 15 k-points) and 11 s (bands at 48 k-points) on 4 vCPUs (AMD EPYC).", "r²SCAN+SOC single point with band energies (12 atoms, 48 k-points, with a search for the band edges over many further k-points): 12 s on 16 vCPUs (AMD EPYC).", "Together these used 8.7 vCPU-minutes."]}}